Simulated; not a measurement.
{"material": "amorphous Sc₀.₈Mg₀.₂O₁.₄ on 4H-SiC", "family": "amorphous insulators on GaN and silicon carbide", "design": {"channel": "4H-SiC", "host": "Sc", "guest": "Mg", "share": 0.2, "nitrogen": 0}, "what": "one periodic stack of amorphous Sc₀.₈Mg₀.₂O₁.₄ and 4H-SiC(0001), with two interfaces", "formula": "Mg9Sc36C120H24O75Si120", "method": "Quenched from the melt with the learned potential PET-MAD, and partly relaxed in r²SCAN with the channel's inner planes held. The barriers use this stack's line-up, HSE06 edges for the channel, and dielectric-dependent PBE0 edges for the vibrating glass. The channel is two mirrored halves, whose backs are capped with hydrogen and face each other across a gap.", "check_against_measurements": {"summary": "Barriers for holes were compared with 18 photoemission values from three groups, mostly of simple oxides on GaN. A change of insulator within one group's values was 0.63 eV off, against 1.03 eV for predicting no change, but among the metal oxides alone it was hardly better than predicting no change. Barriers for electrons failed the same check (1.6 eV off, no better than no change), and oxynitrides, the interface's own dipole and the other properties are unchecked.", "properties": {"barrier for holes": {"bar": "missed, with an error in a change of 0.63 eV, where 0.5 was allowed and predicting no change gives 1.03", "least_change_taken_as_resolved": "0.65 eV"}}, "failed": {"barrier for electrons": "an error in a change of 1.63 eV, against a bar of 0.50 and 1.60 for predicting no change"}}, "known_limit": "Against 12 measured cases on GaN and SiC, ten of this method's conduction edges were within about 0.8 eV, as often high as low. MgO's was about 3 eV too low, and that of an oxide of Al and Ti 1.5 eV too high. So a change in the barrier for electrons between insulators was no better than predicting none.", "caveats": ["By our own rule, a cell is partly crystallised if its cations' strongest Bragg peak is over half a perfect crystal's. Glassy ones have 0.15 to 0.4 of it, and some lie between.", "The hybrid's gaps of these glasses can miss those of real films by about 2 eV either way. Silica's is 9.9 eV against a measured 8.9 (Afanas'ev and Stesmans, 2000), and MgO's barriers on GaN are 2.3 eV for holes and 0.1 for electrons, against a measured 1.2 and 2.8 (Supardan and colleagues, 2019)."], "quench_ps": 13.8, "partly_crystallised": false, "strongest_bragg_peak_of_the_cations": 0.495, "barriers_ev": {"electrons": 0.501, "holes": 2.327}, "r2scan_gap_at_one_k_point_ev": 2.525, "largest_force_left_ev_angstrom": 0.035, "structure_from_learned_potential": {"lattice_angstrom": [[9.228, 5.328, 0.0], [-9.228, 5.328, 0.0], [0.0, 0.0, 46.107]], "sites_fractional": [["Si", 0.9973, 0.4994, 0.5935], ["Si", 0.1629, 0.832, 0.5947], ["Si", 0.0006, 0.0005, 0.5933], ["Si", 0.1665, 0.3338, 0.5941], ["Si", 0.3315, 0.6657, 0.5947], ["Si", 0.3331, 0.167, 0.5945], ["Si", 0.4973, 0.501, 0.5957], ["Si", 0.662, 0.8317, 0.5935], ["Si", 0.4979, 0.9997, 0.5956], ["Si", 0.6634, 0.3313, 0.5949], ["Si", 0.8308, 0.668, 0.5941], ["Si", 0.8313, 0.1673, 0.5927], ["C", 0.165, 0.6661, 0.5809], ["C", 0.3313, 0.9986, 0.5814], ["C", 0.166, 0.1675, 0.5804], ["C", 0.3319, 0.5001, 0.5809], ["C", 0.4965, 0.8329, 0.5809], ["C", 0.4994, 0.3351, 0.5814], ["C", 0.6643, 0.666, 0.5808], ["C", 0.8317, 0.999, 0.5806], ["C", 0.6635, 0.1659, 0.5806], ["C", 0.8307, 0.5001, 0.5812], ["C", 0.9979, 0.8329, 0.5805], ["C", 0.9998, 0.3342, 0.5804], ["Si", 0.1666, 0.6667, 0.5399], ["Si", 0.3331, 0.9996, 0.5402], ["Si", 0.1667, 0.167, 0.5396], ["Si", 0.3332, 0.5, 0.5399], ["Si", 0.4991, 0.8333, 0.5399], ["Si", 0.5, 0.3339, 0.5402], ["Si", 0.666, 0.6662, 0.5398], ["Si", 0.833, 0.9996, 0.5396], ["Si", 0.6655, 0.1664, 0.5398], ["Si", 0.8326, 0.4999, 0.5399], ["Si", 0.9997, 0.8332, 0.5396], ["Si", 0.0003, 0.3337, 0.5395], ["C", 0.1667, 0.5, 0.5262], ["C", 0.3333, 0.8333, 0.5262], ["C", 0.1667, 1.0, 0.5262], ["C", 0.3333, 0.3333, 0.5262], ["C", 0.5, 0.6667, 0.5262], ["C", 0.5, 0.1667, 0.5262], ["C", 0.6667, 0.5, 0.5262], ["C", 0.8333, 0.8333, 0.5262], ["C", 0.6667, 1.0, 0.5262], ["C", 0.8333, 0.3333, 0.5262], ["C", 0.0, 0.6667, 0.5262], ["C", 0.0, 0.1667, 0.5262], ["Si", 0.1667, 0.5, 0.4851], ["Si", 0.3333, 0.8333, 0.4851], ["Si", 0.1667, 1.0, 0.4851], ["Si", 0.3333, 0.3333, 0.4851], ["Si", 0.5, 0.6667, 0.4851], ["Si", 0.5, 0.1667, 0.4851], ["Si", 0.6667, 0.5, 0.4851], ["Si", 0.8333, 0.8333, 0.4851], ["Si", 0.6667, 1.0, 0.4851], ["Si", 0.8333, 0.3333, 0.4851], ["Si", 0.0, 0.6667, 0.4851], ["Si", 0.0, 0.1667, 0.4851], ["C", 0.1667, 0.6667, 0.4715], ["C", 0.3333, 0.0, 0.4715], ["C", 0.1667, 0.1667, 0.4715], ["C", 0.3333, 0.5, 0.4715], ["C", 0.5, 0.8333, 0.4715], ["C", 0.5, 0.3333, 0.4715], ["C", 0.6667, 0.6667, 0.4715], ["C", 0.8333, 0.0, 0.4715], ["C", 0.6667, 0.1667, 0.4715], ["C", 0.8333, 0.5, 0.4715], ["C", 0.0, 0.8333, 0.4715], ["C", 0.0, 0.3333, 0.4715], ["Si", 0.1667, 0.6667, 0.4305], ["Si", 0.3333, 0.0, 0.4305], ["Si", 0.1667, 0.1667, 0.4305], ["Si", 0.3333, 0.5, 0.4305], ["Si", 0.5, 0.8333, 0.4305], ["Si", 0.5, 0.3333, 0.4305], ["Si", 0.6667, 0.6667, 0.4305], ["Si", 0.8333, 0.0, 0.4305], ["Si", 0.6667, 0.1667, 0.4305], ["Si", 0.8333, 0.5, 0.4305], ["Si", 0.0, 0.8333, 0.4305], ["Si", 0.0, 0.3333, 0.4305], ["C", 1.0, 0.5, 0.417], ["C", 0.1667, 0.8333, 0.417], ["C", 0.0, 0.0, 0.417], ["C", 0.1667, 0.3333, 0.417], ["C", 0.3333, 0.6667, 0.417], ["C", 0.3333, 0.1667, 0.417], ["C", 0.5, 0.5, 0.417], ["C", 0.6667, 0.8333, 0.417], ["C", 0.5, 1.0, 0.417], ["C", 0.6667, 0.3333, 0.417], ["C", 0.8333, 0.6667, 0.417], ["C", 0.8333, 0.1667, 0.417], ["Si", 1.0, 0.5, 0.3759], ["Si", 0.1667, 0.8333, 0.3759], ["Si", 0.0, 0.0, 0.3759], ["Si", 0.1667, 0.3333, 0.3759], ["Si", 0.3333, 0.6667, 0.3759], ["Si", 0.3333, 0.1667, 0.3759], ["Si", 0.5, 0.5, 0.3759], ["Si", 0.6667, 0.8333, 0.3759], ["Si", 0.5, 1.0, 0.3759], ["Si", 0.6667, 0.3333, 0.3759], ["Si", 0.8333, 0.6667, 0.3759], ["Si", 0.8333, 0.1667, 0.3759], ["C", 0.1667, 0.6667, 0.3622], ["C", 0.3333, 0.0, 0.3622], ["C", 0.1667, 0.1667, 0.3622], ["C", 0.3333, 0.5, 0.3622], ["C", 0.5, 0.8333, 0.3622], ["C", 0.5, 0.3333, 0.3622], ["C", 0.6667, 0.6667, 0.3622], ["C", 0.8333, 0.0, 0.3622], ["C", 0.6667, 0.1667, 0.3622], ["C", 0.8333, 0.5, 0.3622], ["C", 0.0, 0.8333, 0.3622], ["C", 0.0, 0.3333, 0.3622], ["H", 0.1667, 0.6667, 0.339], ["H", 0.3333, 0.0, 0.339], ["H", 0.1667, 0.1667, 0.339], ["H", 0.3333, 0.5, 0.339], ["H", 0.5, 0.8333, 0.339], ["H", 0.5, 0.3333, 0.339], ["H", 0.6667, 0.6667, 0.339], ["H", 0.8333, 0.0, 0.339], ["H", 0.6667, 0.1667, 0.339], ["H", 0.8333, 0.5, 0.339], ["H", 0.0, 0.8333, 0.339], ["H", 0.0, 0.3333, 0.339], ["Si", 0.9998, 0.5024, 0.9984], ["Si", 0.1672, 0.8375, 0.9994], ["Si", 0.9988, 0.0009, 0.0011], ["Si", 0.166, 0.3382, 0.0006], ["Si", 0.3331, 0.6691, 0.9995], ["Si", 0.3321, 0.1704, 0.9994], ["Si", 0.4961, 0.5011, 0.9982], ["Si", 0.6636, 0.8317, 0.0003], ["Si", 0.5018, 0.0037, 0.0002], ["Si", 0.6709, 0.3355, 0.9979], ["Si", 0.8326, 0.6662, 0.9996], ["Si", 0.8317, 0.1679, 0.0002], ["C", 0.1668, 0.6696, 0.0127], ["C", 0.3343, 0.0036, 0.0132], ["C", 0.1655, 0.1692, 0.0137], ["C", 0.3331, 0.5029, 0.0137], ["C", 0.4994, 0.8354, 0.0135], ["C", 0.5016, 0.336, 0.0118], ["C", 0.6651, 0.6657, 0.013], ["C", 0.8312, 0.9996, 0.0137], ["C", 0.6664, 0.1691, 0.0137], ["C", 0.8333, 0.5015, 0.0132], ["C", 0.9987, 0.8336, 0.0135], ["C", 0.9985, 0.3353, 0.0134], ["Si", 0.1666, 0.6671, 0.054], ["Si", 0.3336, 0.0007, 0.0543], ["Si", 0.1667, 0.1672, 0.0546], ["Si", 0.3335, 0.5006, 0.0545], ["Si", 0.4998, 0.8337, 0.0545], ["Si", 0.5007, 0.334, 0.0537], ["Si", 0.6663, 0.6661, 0.0543], ["Si", 0.8328, 0.9999, 0.0546], ["Si", 0.6665, 0.1674, 0.0545], ["Si", 0.8332, 0.5001, 0.0541], ["Si", 0.9996, 0.8329, 0.0545], ["Si", 0.9997, 0.3339, 0.0544], ["C", 0.1667, 0.5, 0.0681], ["C", 0.3333, 0.8333, 0.0681], ["C", 0.1667, 1.0, 0.0681], ["C", 0.3333, 0.3333, 0.0681], ["C", 0.5, 0.6667, 0.0681], ["C", 0.5, 0.1667, 0.0681], ["C", 0.6667, 0.5, 0.0681], ["C", 0.8333, 0.8333, 0.0681], ["C", 0.6667, 1.0, 0.0681], ["C", 0.8333, 0.3333, 0.0681], ["C", 0.0, 0.6667, 0.0681], ["C", 0.0, 0.1667, 0.0681], ["Si", 0.1667, 0.5, 0.1092], ["Si", 0.3333, 0.8333, 0.1092], ["Si", 0.1667, 1.0, 0.1092], ["Si", 0.3333, 0.3333, 0.1092], ["Si", 0.5, 0.6667, 0.1092], ["Si", 0.5, 0.1667, 0.1092], ["Si", 0.6667, 0.5, 0.1092], ["Si", 0.8333, 0.8333, 0.1092], ["Si", 0.6667, 1.0, 0.1092], ["Si", 0.8333, 0.3333, 0.1092], ["Si", 0.0, 0.6667, 0.1092], ["Si", 0.0, 0.1667, 0.1092], ["C", 0.1667, 0.6667, 0.1229], ["C", 0.3333, 0.0, 0.1229], ["C", 0.1667, 0.1667, 0.1229], ["C", 0.3333, 0.5, 0.1229], ["C", 0.5, 0.8333, 0.1229], ["C", 0.5, 0.3333, 0.1229], ["C", 0.6667, 0.6667, 0.1229], ["C", 0.8333, 0.0, 0.1229], ["C", 0.6667, 0.1667, 0.1229], ["C", 0.8333, 0.5, 0.1229], ["C", 0.0, 0.8333, 0.1229], ["C", 0.0, 0.3333, 0.1229], ["Si", 0.1667, 0.6667, 0.1638], ["Si", 0.3333, 0.0, 0.1638], ["Si", 0.1667, 0.1667, 0.1638], ["Si", 0.3333, 0.5, 0.1638], ["Si", 0.5, 0.8333, 0.1638], ["Si", 0.5, 0.3333, 0.1638], ["Si", 0.6667, 0.6667, 0.1638], ["Si", 0.8333, 0.0, 0.1638], ["Si", 0.6667, 0.1667, 0.1638], ["Si", 0.8333, 0.5, 0.1638], ["Si", 0.0, 0.8333, 0.1638], ["Si", 0.0, 0.3333, 0.1638], ["C", 1.0, 0.5, 0.1774], ["C", 0.1667, 0.8333, 0.1774], ["C", 0.0, 0.0, 0.1774], ["C", 0.1667, 0.3333, 0.1774], ["C", 0.3333, 0.6667, 0.1774], ["C", 0.3333, 0.1667, 0.1774], ["C", 0.5, 0.5, 0.1774], ["C", 0.6667, 0.8333, 0.1774], ["C", 0.5, 1.0, 0.1774], ["C", 0.6667, 0.3333, 0.1774], ["C", 0.8333, 0.6667, 0.1774], ["C", 0.8333, 0.1667, 0.1774], ["Si", 1.0, 0.5, 0.2184], ["Si", 0.1667, 0.8333, 0.2184], ["Si", 0.0, 0.0, 0.2184], ["Si", 0.1667, 0.3333, 0.2184], ["Si", 0.3333, 0.6667, 0.2184], ["Si", 0.3333, 0.1667, 0.2184], ["Si", 0.5, 0.5, 0.2184], ["Si", 0.6667, 0.8333, 0.2184], ["Si", 0.5, 1.0, 0.2184], ["Si", 0.6667, 0.3333, 0.2184], ["Si", 0.8333, 0.6667, 0.2184], ["Si", 0.8333, 0.1667, 0.2184], ["C", 0.1667, 0.6667, 0.2321], ["C", 0.3333, 0.0, 0.2321], ["C", 0.1667, 0.1667, 0.2321], ["C", 0.3333, 0.5, 0.2321], ["C", 0.5, 0.8333, 0.2321], ["C", 0.5, 0.3333, 0.2321], ["C", 0.6667, 0.6667, 0.2321], ["C", 0.8333, 0.0, 0.2321], ["C", 0.6667, 0.1667, 0.2321], ["C", 0.8333, 0.5, 0.2321], ["C", 0.0, 0.8333, 0.2321], ["C", 0.0, 0.3333, 0.2321], ["H", 0.1667, 0.6667, 0.2553], ["H", 0.3333, 0.0, 0.2553], ["H", 0.1667, 0.1667, 0.2553], ["H", 0.3333, 0.5, 0.2553], ["H", 0.5, 0.8333, 0.2553], ["H", 0.5, 0.3333, 0.2553], ["H", 0.6667, 0.6667, 0.2553], ["H", 0.8333, 0.0, 0.2553], ["H", 0.6667, 0.1667, 0.2553], ["H", 0.8333, 0.5, 0.2553], ["H", 0.0, 0.8333, 0.2553], ["H", 0.0, 0.3333, 0.2553], ["O", 0.8788, 0.4532, 0.7995], ["Mg", 0.5042, 0.7157, 0.7253], ["O", 0.6715, 0.519, 0.6812], ["Mg", 0.8257, 0.9955, 0.9455], ["O", 0.2368, 0.9346, 0.7432], ["O", 0.0539, 0.561, 0.7378], ["O", 0.7214, 0.3846, 0.7398], ["O", 0.2242, 0.7107, 0.8001], ["O", 0.536, 0.4368, 0.7921], ["O", 0.6768, 0.5027, 0.9126], ["O", 0.6711, 0.0128, 0.6771], ["O", 0.1683, 0.8564, 0.9642], ["O", 0.89, 0.0812, 0.7993], ["O", 0.0081, 0.0731, 0.8552], ["Sc", 0.1441, 0.8246, 0.8259], ["O", 0.173, 0.3467, 0.9649], ["O", 0.4475, 0.5133, 0.7357], ["Sc", 0.1649, 0.666, 0.6562], ["O", 0.4946, 0.5164, 0.6309], ["Mg", 0.4897, 0.8387, 0.6585], ["O", 0.4888, 0.5096, 0.9627], ["O", 0.3131, 0.8049, 0.6822], ["O", 0.7024, 0.8979, 0.7384], ["O", 0.1688, 0.0214, 0.9167], ["O", 0.3891, 0.2502, 0.8667], ["Sc", 0.8739, 0.4415, 0.8435], ["Sc", 0.8248, 0.9706, 0.8876], ["O", 0.4965, 0.6748, 0.6813], ["O", 0.5787, 0.0624, 0.7668], ["Sc", 0.5115, 0.4038, 0.7093], ["O", 0.8371, 0.1691, 0.628], ["O", 0.8182, 0.3315, 0.6778], ["Mg", 0.3335, 0.502, 0.6593], ["Sc", 0.6063, 0.1587, 0.6632], ["O", 0.963, 0.1368, 0.9147], ["O", 0.1568, 0.1719, 0.7422], ["Sc", 0.8628, 0.5042, 0.9337], ["O", 0.5165, 0.1606, 0.9139], ["O", 0.0258, 0.3593, 0.8504], ["Sc", 0.7676, 0.0663, 0.7649], ["O", 0.0005, 0.6848, 0.9119], ["O", 0.6669, 0.3272, 0.6306], ["O", 0.3093, 0.3146, 0.6877], ["O", 0.8275, 0.837, 0.9169], ["Sc", 0.0627, 0.2338, 0.8205], ["O", 0.3287, 0.665, 0.6307], ["Sc", 0.6918, 0.1765, 0.9338], ["Sc", 0.163, 0.0384, 0.7806], ["Mg", 0.1301, 0.2942, 0.7107], ["O", 0.4938, 0.178, 0.6964], ["O", 0.8275, 0.6695, 0.6304], ["Mg", 0.8275, 0.0009, 0.647], ["O", 0.7066, 0.8398, 0.8535], ["O", 0.3197, 0.1695, 0.9639], ["O", 0.9948, 0.0009, 0.9651], ["O", 0.6687, 0.4011, 0.8476], ["O", 0.5053, 0.0063, 0.9638], ["O", 0.3411, 0.8559, 0.9162], ["Sc", 0.3573, 0.3674, 0.7679], ["Sc", 0.8139, 0.4985, 0.6568], ["Sc", 0.1879, 0.1687, 0.6555], ["O", 0.1518, 0.0029, 0.6818], ["Sc", 0.2997, 0.508, 0.9339], ["Sc", 0.0738, 0.5347, 0.7797], ["O", 0.2308, 0.3292, 0.9082], ["Sc", 0.8143, 0.0101, 0.704], ["Sc", 0.6531, 0.6733, 0.659], ["O", 0.1434, 0.8159, 0.63], ["O", 0.3623, 0.7613, 0.7427], ["O", 0.1673, 0.3343, 0.6303], ["O", 0.995, 0.1631, 0.6782], ["O", 0.2437, 0.2277, 0.8052], ["Sc", 0.1924, 0.0885, 0.8752], ["Sc", 0.036, 0.3346, 0.8954], ["O", 0.1585, 0.4245, 0.7961], ["Sc", 0.2228, 0.5668, 0.8354], ["Mg", 0.871, 0.9205, 0.8258], ["Sc", 0.4553, 0.3763, 0.8319], ["O", 0.4276, 0.2539, 0.7445], ["O", 0.8843, 0.2088, 0.7315], ["Sc", 0.6541, 0.6444, 0.9358], ["O", 0.3481, 0.7369, 0.8591], ["O", 0.8212, 0.1555, 0.9651], ["Sc", 0.3445, 0.0219, 0.9378], ["O", 0.6909, 0.3342, 0.9625], ["O", 0.0568, 0.6239, 0.8482], ["Sc", 0.5047, 0.6991, 0.8681], ["O", 0.8328, 0.6659, 0.963], ["O", 0.009, 0.8797, 0.8047], ["O", 0.6743, 0.9885, 0.9144], ["O", 0.9967, 0.6608, 0.6792], ["Sc", 0.183, 0.7304, 0.8895], ["O", 0.8288, 0.8586, 0.6767], ["O", 0.9968, 0.5044, 0.9636], ["Sc", 0.0001, 0.8377, 0.6605], ["Sc", 0.8849, 0.3953, 0.7193], ["Sc", 0.2717, 0.1027, 0.7164], ["Sc", 0.1527, 0.1815, 0.9394], ["Sc", 0.5825, 0.3284, 0.8885], ["O", 0.9924, 0.4949, 0.6297], ["Sc", 0.3726, 0.8984, 0.7745], ["O", 0.6586, 0.8328, 0.6292], ["O", 0.8302, 0.3379, 0.9044], ["O", 0.1462, 0.4732, 0.6809], ["Sc", 0.2081, 0.7548, 0.7191], ["Sc", 0.9881, 0.3239, 0.6557], ["O", 0.5032, 0.001, 0.6311], ["Mg", 0.7055, 0.4316, 0.7805], ["O", 0.3305, 0.1693, 0.6293], ["O", 0.1861, 0.9092, 0.8641], ["O", 0.0035, 0.0008, 0.6293], ["O", 0.4933, 0.6649, 0.9124], ["Mg", 0.5628, 0.1836, 0.7371], ["O", 0.3956, 0.523, 0.8425], ["O", 0.1668, 0.5377, 0.9057], ["O", 0.3424, 0.6729, 0.9639], ["Sc", 0.4926, 0.8365, 0.9363], ["O", 0.6593, 0.8267, 0.9644], ["O", 0.296, 0.9911, 0.8007], ["Sc", 0.0034, 0.8349, 0.9366]]}, "structure_after_r2scan": {"lattice_angstrom": [[9.228, 5.328, 0.0], [-9.228, 5.328, 0.0], [0.0, 0.0, 46.107]], "sites_fractional": [["Si", 0.9968, 0.4976, 0.5937], ["Si", 0.163, 0.8313, 0.5945], ["Si", 0.0004, 0.9987, 0.5934], ["Si", 0.1662, 0.3319, 0.5942], ["Si", 0.332, 0.6645, 0.5946], ["Si", 0.3335, 0.1654, 0.5948], ["Si", 0.4963, 0.4985, 0.5957], ["Si", 0.6615, 0.8296, 0.5938], ["Si", 0.498, 0.9976, 0.5954], ["Si", 0.6635, 0.3295, 0.5951], ["Si", 0.8302, 0.6653, 0.5943], ["Si", 0.8304, 0.1657, 0.5932], ["C", 0.165, 0.6649, 0.5812], ["C", 0.3315, 0.9975, 0.5814], ["C", 0.1661, 0.1659, 0.5807], ["C", 0.3313, 0.4983, 0.581], ["C", 0.4969, 0.8314, 0.5809], ["C", 0.4993, 0.3334, 0.5816], ["C", 0.6639, 0.6642, 0.581], ["C", 0.8314, 0.9978, 0.5809], ["C", 0.6635, 0.1645, 0.5807], ["C", 0.8305, 0.4983, 0.5813], ["C", 0.9972, 0.8311, 0.5806], ["C", 0.9992, 0.3322, 0.5807], ["Si", 0.1666, 0.6664, 0.5399], ["Si", 0.3332, 0.9995, 0.5402], ["Si", 0.1668, 0.1667, 0.5398], ["Si", 0.3331, 0.4996, 0.5399], ["Si", 0.4992, 0.833, 0.5399], ["Si", 0.5, 0.3335, 0.5403], ["Si", 0.666, 0.6659, 0.5399], ["Si", 0.8329, 0.9994, 0.5397], ["Si", 0.6656, 0.1661, 0.5399], ["Si", 0.8325, 0.4996, 0.5399], ["Si", 0.9994, 0.8328, 0.5397], ["Si", 0.0002, 0.3333, 0.5397], ["C", 0.1667, 0.5, 0.5262], ["C", 0.3333, 0.8333, 0.5262], ["C", 0.1667, 1.0, 0.5262], ["C", 0.3333, 0.3333, 0.5262], ["C", 0.5, 0.6667, 0.5262], ["C", 0.5, 0.1667, 0.5262], ["C", 0.6667, 0.5, 0.5262], ["C", 0.8333, 0.8333, 0.5262], ["C", 0.6667, 1.0, 0.5262], ["C", 0.8333, 0.3333, 0.5262], ["C", 0.0, 0.6667, 0.5262], ["C", 0.0, 0.1667, 0.5262], ["Si", 0.1667, 0.5, 0.4851], ["Si", 0.3333, 0.8333, 0.4851], ["Si", 0.1667, 1.0, 0.4851], ["Si", 0.3333, 0.3333, 0.4851], ["Si", 0.5, 0.6667, 0.4851], ["Si", 0.5, 0.1667, 0.4851], ["Si", 0.6667, 0.5, 0.4851], ["Si", 0.8333, 0.8333, 0.4851], ["Si", 0.6667, 1.0, 0.4851], ["Si", 0.8333, 0.3333, 0.4851], ["Si", 0.0, 0.6667, 0.4851], ["Si", 0.0, 0.1667, 0.4851], ["C", 0.1667, 0.6667, 0.4715], ["C", 0.3333, 0.0, 0.4715], ["C", 0.1667, 0.1667, 0.4715], ["C", 0.3333, 0.5, 0.4715], ["C", 0.5, 0.8333, 0.4715], ["C", 0.5, 0.3333, 0.4715], ["C", 0.6667, 0.6667, 0.4715], ["C", 0.8333, 0.0, 0.4715], ["C", 0.6667, 0.1667, 0.4715], ["C", 0.8333, 0.5, 0.4715], ["C", 0.0, 0.8333, 0.4715], ["C", 0.0, 0.3333, 0.4715], ["Si", 0.1667, 0.6667, 0.4305], ["Si", 0.3333, 0.0, 0.4305], ["Si", 0.1667, 0.1667, 0.4305], ["Si", 0.3333, 0.5, 0.4305], ["Si", 0.5, 0.8333, 0.4305], ["Si", 0.5, 0.3333, 0.4305], ["Si", 0.6667, 0.6667, 0.4305], ["Si", 0.8333, 0.0, 0.4305], ["Si", 0.6667, 0.1667, 0.4305], ["Si", 0.8333, 0.5, 0.4305], ["Si", 0.0, 0.8333, 0.4305], ["Si", 0.0, 0.3333, 0.4305], ["C", 1.0, 0.5, 0.417], ["C", 0.1667, 0.8333, 0.417], ["C", 0.0, 0.0, 0.417], ["C", 0.1667, 0.3333, 0.417], ["C", 0.3333, 0.6667, 0.417], ["C", 0.3333, 0.1667, 0.417], ["C", 0.5, 0.5, 0.417], ["C", 0.6667, 0.8333, 0.417], ["C", 0.5, 1.0, 0.417], ["C", 0.6667, 0.3333, 0.417], ["C", 0.8333, 0.6667, 0.417], ["C", 0.8333, 0.1667, 0.417], ["Si", 1.0, 0.5, 0.3759], ["Si", 0.1667, 0.8333, 0.3759], ["Si", 0.0, 0.0, 0.3759], ["Si", 0.1667, 0.3333, 0.3759], ["Si", 0.3333, 0.6667, 0.3759], ["Si", 0.3333, 0.1667, 0.3759], ["Si", 0.5, 0.5, 0.3759], ["Si", 0.6667, 0.8333, 0.3759], ["Si", 0.5, 1.0, 0.3759], ["Si", 0.6667, 0.3333, 0.3759], ["Si", 0.8333, 0.6667, 0.3759], ["Si", 0.8333, 0.1667, 0.3759], ["C", 0.1667, 0.6667, 0.3622], ["C", 0.3333, 0.0, 0.3622], ["C", 0.1667, 0.1667, 0.3622], ["C", 0.3333, 0.5, 0.3622], ["C", 0.5, 0.8333, 0.3622], ["C", 0.5, 0.3333, 0.3622], ["C", 0.6667, 0.6667, 0.3622], ["C", 0.8333, 0.0, 0.3622], ["C", 0.6667, 0.1667, 0.3622], ["C", 0.8333, 0.5, 0.3622], ["C", 0.0, 0.8333, 0.3622], ["C", 0.0, 0.3333, 0.3622], ["H", 0.1667, 0.6667, 0.339], ["H", 0.3333, 0.0, 0.339], ["H", 0.1667, 0.1667, 0.339], ["H", 0.3333, 0.5, 0.339], ["H", 0.5, 0.8333, 0.339], ["H", 0.5, 0.3333, 0.339], ["H", 0.6667, 0.6667, 0.339], ["H", 0.8333, 0.0, 0.339], ["H", 0.6667, 0.1667, 0.339], ["H", 0.8333, 0.5, 0.339], ["H", 0.0, 0.8333, 0.339], ["H", 0.0, 0.3333, 0.339], ["Si", 0.0021, 0.5016, 0.9989], ["Si", 0.1696, 0.8368, 0.9997], ["Si", 0.0016, 0.0008, 0.0013], ["Si", 0.1681, 0.3371, 0.0008], ["Si", 0.3353, 0.6685, 0.9998], ["Si", 0.3345, 0.1696, 0.9997], ["Si", 0.4985, 0.5005, 0.9987], ["Si", 0.6662, 0.8314, 0.0006], ["Si", 0.5042, 0.0029, 0.0005], ["Si", 0.6734, 0.3349, 0.9981], ["Si", 0.8352, 0.6658, 1.0], ["Si", 0.8342, 0.1674, 0.0006], ["C", 0.1688, 0.669, 0.0129], ["C", 0.3366, 0.003, 0.0133], ["C", 0.1679, 0.1688, 0.0138], ["C", 0.3349, 0.5022, 0.0138], ["C", 0.5016, 0.8349, 0.0136], ["C", 0.5038, 0.3355, 0.0119], ["C", 0.6675, 0.6655, 0.0131], ["C", 0.8337, 0.9993, 0.0138], ["C", 0.6686, 0.1685, 0.0138], ["C", 0.8354, 0.5011, 0.0133], ["C", 0.001, 0.8333, 0.0135], ["C", 0.0007, 0.3347, 0.0135], ["Si", 0.1669, 0.6669, 0.0541], ["Si", 0.334, 0.0005, 0.0544], ["Si", 0.1669, 0.1671, 0.0547], ["Si", 0.3337, 0.5004, 0.0545], ["Si", 0.5001, 0.8335, 0.0546], ["Si", 0.5011, 0.3339, 0.0537], ["Si", 0.6666, 0.6659, 0.0543], ["Si", 0.8332, 0.9997, 0.0547], ["Si", 0.6668, 0.1673, 0.0545], ["Si", 0.8334, 0.4999, 0.0542], ["Si", 0.9999, 0.8328, 0.0546], ["Si", 1.0, 0.3337, 0.0544], ["C", 0.1667, 0.5, 0.0681], ["C", 0.3333, 0.8333, 0.0681], ["C", 0.1667, 1.0, 0.0681], ["C", 0.3333, 0.3333, 0.0681], ["C", 0.5, 0.6667, 0.0681], ["C", 0.5, 0.1667, 0.0681], ["C", 0.6667, 0.5, 0.0681], ["C", 0.8333, 0.8333, 0.0681], ["C", 0.6667, 1.0, 0.0681], ["C", 0.8333, 0.3333, 0.0681], ["C", 0.0, 0.6667, 0.0681], ["C", 0.0, 0.1667, 0.0681], ["Si", 0.1667, 0.5, 0.1092], ["Si", 0.3333, 0.8333, 0.1092], ["Si", 0.1667, 1.0, 0.1092], ["Si", 0.3333, 0.3333, 0.1092], ["Si", 0.5, 0.6667, 0.1092], ["Si", 0.5, 0.1667, 0.1092], ["Si", 0.6667, 0.5, 0.1092], ["Si", 0.8333, 0.8333, 0.1092], ["Si", 0.6667, 1.0, 0.1092], ["Si", 0.8333, 0.3333, 0.1092], ["Si", 0.0, 0.6667, 0.1092], ["Si", 0.0, 0.1667, 0.1092], ["C", 0.1667, 0.6667, 0.1229], ["C", 0.3333, 0.0, 0.1229], ["C", 0.1667, 0.1667, 0.1229], ["C", 0.3333, 0.5, 0.1229], ["C", 0.5, 0.8333, 0.1229], ["C", 0.5, 0.3333, 0.1229], ["C", 0.6667, 0.6667, 0.1229], ["C", 0.8333, 0.0, 0.1229], ["C", 0.6667, 0.1667, 0.1229], ["C", 0.8333, 0.5, 0.1229], ["C", 0.0, 0.8333, 0.1229], ["C", 0.0, 0.3333, 0.1229], ["Si", 0.1667, 0.6667, 0.1638], ["Si", 0.3333, 0.0, 0.1638], ["Si", 0.1667, 0.1667, 0.1638], ["Si", 0.3333, 0.5, 0.1638], ["Si", 0.5, 0.8333, 0.1638], ["Si", 0.5, 0.3333, 0.1638], ["Si", 0.6667, 0.6667, 0.1638], ["Si", 0.8333, 0.0, 0.1638], ["Si", 0.6667, 0.1667, 0.1638], ["Si", 0.8333, 0.5, 0.1638], ["Si", 0.0, 0.8333, 0.1638], ["Si", 0.0, 0.3333, 0.1638], ["C", 1.0, 0.5, 0.1774], ["C", 0.1667, 0.8333, 0.1774], ["C", 0.0, 0.0, 0.1774], ["C", 0.1667, 0.3333, 0.1774], ["C", 0.3333, 0.6667, 0.1774], ["C", 0.3333, 0.1667, 0.1774], ["C", 0.5, 0.5, 0.1774], ["C", 0.6667, 0.8333, 0.1774], ["C", 0.5, 1.0, 0.1774], ["C", 0.6667, 0.3333, 0.1774], ["C", 0.8333, 0.6667, 0.1774], ["C", 0.8333, 0.1667, 0.1774], ["Si", 1.0, 0.5, 0.2184], ["Si", 0.1667, 0.8333, 0.2184], ["Si", 0.0, 0.0, 0.2184], ["Si", 0.1667, 0.3333, 0.2184], ["Si", 0.3333, 0.6667, 0.2184], ["Si", 0.3333, 0.1667, 0.2184], ["Si", 0.5, 0.5, 0.2184], ["Si", 0.6667, 0.8333, 0.2184], ["Si", 0.5, 1.0, 0.2184], ["Si", 0.6667, 0.3333, 0.2184], ["Si", 0.8333, 0.6667, 0.2184], ["Si", 0.8333, 0.1667, 0.2184], ["C", 0.1667, 0.6667, 0.2321], ["C", 0.3333, 0.0, 0.2321], ["C", 0.1667, 0.1667, 0.2321], ["C", 0.3333, 0.5, 0.2321], ["C", 0.5, 0.8333, 0.2321], ["C", 0.5, 0.3333, 0.2321], ["C", 0.6667, 0.6667, 0.2321], ["C", 0.8333, 0.0, 0.2321], ["C", 0.6667, 0.1667, 0.2321], ["C", 0.8333, 0.5, 0.2321], ["C", 0.0, 0.8333, 0.2321], ["C", 0.0, 0.3333, 0.2321], ["H", 0.1667, 0.6667, 0.2553], ["H", 0.3333, 0.0, 0.2553], ["H", 0.1667, 0.1667, 0.2553], ["H", 0.3333, 0.5, 0.2553], ["H", 0.5, 0.8333, 0.2553], ["H", 0.5, 0.3333, 0.2553], ["H", 0.6667, 0.6667, 0.2553], ["H", 0.8333, 0.0, 0.2553], ["H", 0.6667, 0.1667, 0.2553], ["H", 0.8333, 0.5, 0.2553], ["H", 0.0, 0.8333, 0.2553], ["H", 0.0, 0.3333, 0.2553], ["O", 0.896, 0.4418, 0.802], ["Mg", 0.5147, 0.699, 0.726], ["O", 0.6692, 0.5105, 0.6816], ["Mg", 0.8311, 0.995, 0.9459], ["O", 0.2464, 0.908, 0.7423], ["O", 0.0607, 0.5401, 0.7385], ["O", 0.7409, 0.355, 0.7437], ["O", 0.2337, 0.6962, 0.8009], ["O", 0.5482, 0.4139, 0.7924], ["O", 0.6836, 0.5025, 0.913], ["O", 0.6701, 0.0054, 0.6779], ["O", 0.1722, 0.8552, 0.9645], ["O", 0.8992, 0.0681, 0.7998], ["O", 0.0181, 0.0654, 0.8558], ["Sc", 0.1548, 0.8123, 0.8263], ["O", 0.1765, 0.3436, 0.9652], ["O", 0.4586, 0.4985, 0.7367], ["Sc", 0.167, 0.6674, 0.6551], ["O", 0.4916, 0.5105, 0.631], ["Mg", 0.4911, 0.8326, 0.6583], ["O", 0.4931, 0.5097, 0.9631], ["O", 0.3174, 0.8031, 0.6819], ["O", 0.7092, 0.8821, 0.7388], ["O", 0.1748, 0.0192, 0.9165], ["O", 0.4008, 0.2452, 0.8674], ["Sc", 0.8866, 0.4327, 0.8457], ["Sc", 0.8317, 0.9692, 0.8882], ["O", 0.4971, 0.6661, 0.682], ["O", 0.5856, 0.0447, 0.7662], ["Sc", 0.5005, 0.3857, 0.707], ["O", 0.8336, 0.1663, 0.6288], ["O", 0.8201, 0.3252, 0.6785], ["Mg", 0.33, 0.4991, 0.6594], ["Sc", 0.6126, 0.1531, 0.6618], ["O", 0.9699, 0.1357, 0.9151], ["O", 0.1612, 0.1386, 0.7435], ["Sc", 0.8693, 0.5043, 0.9342], ["O", 0.523, 0.1602, 0.9149], ["O", 0.0385, 0.3513, 0.8514], ["Sc", 0.7759, 0.0505, 0.7651], ["O", 0.0082, 0.685, 0.9125], ["O", 0.6691, 0.3251, 0.6308], ["O", 0.3004, 0.3087, 0.6882], ["O", 0.833, 0.8364, 0.9175], ["Sc", 0.0718, 0.222, 0.8212], ["O", 0.3313, 0.6636, 0.6306], ["Sc", 0.6976, 0.1759, 0.9345], ["Sc", 0.1671, 0.0226, 0.7815], ["Mg", 0.1162, 0.2464, 0.7138], ["O", 0.4974, 0.1682, 0.6957], ["O", 0.8264, 0.6641, 0.6307], ["Mg", 0.8275, 0.9976, 0.6469], ["O", 0.716, 0.8352, 0.8545], ["O", 0.323, 0.1669, 0.9642], ["O", 0.9998, 0.0009, 0.9653], ["O", 0.6805, 0.3953, 0.8478], ["O", 0.5098, 0.0052, 0.9641], ["O", 0.3477, 0.8555, 0.9166], ["Sc", 0.3734, 0.3506, 0.7682], ["Sc", 0.816, 0.4941, 0.6576], ["Sc", 0.1869, 0.1649, 0.6552], ["O", 0.1476, 0.9999, 0.6823], ["Sc", 0.3075, 0.5068, 0.9352], ["Sc", 0.0845, 0.5197, 0.7802], ["O", 0.2386, 0.3297, 0.9088], ["Sc", 0.8108, 0.9928, 0.7035], ["Sc", 0.6507, 0.6642, 0.6584], ["O", 0.1447, 0.8177, 0.6299], ["O", 0.3692, 0.7361, 0.7435], ["O", 0.1665, 0.3309, 0.6306], ["O", 0.9912, 0.1558, 0.6782], ["O", 0.2529, 0.2133, 0.8061], ["Sc", 0.2038, 0.0803, 0.8749], ["Sc", 0.0471, 0.3331, 0.8963], ["O", 0.1686, 0.4111, 0.7972], ["Sc", 0.2335, 0.5569, 0.8359], ["Mg", 0.8808, 0.9102, 0.827], ["Sc", 0.4676, 0.3674, 0.8326], ["O", 0.4343, 0.2383, 0.7431], ["O", 0.903, 0.1898, 0.7321], ["Sc", 0.6598, 0.6434, 0.9364], ["O", 0.3566, 0.7268, 0.8599], ["O", 0.8257, 0.1546, 0.9654], ["Sc", 0.35, 0.0204, 0.9383], ["O", 0.6963, 0.334, 0.9628], ["O", 0.0679, 0.6155, 0.8498], ["Sc", 0.5148, 0.6922, 0.8686], ["O", 0.8375, 0.6653, 0.9633], ["O", 0.0159, 0.8646, 0.8064], ["O", 0.6814, 0.9885, 0.9146], ["O", 0.9976, 0.659, 0.6787], ["Sc", 0.1903, 0.7249, 0.8904], ["O", 0.827, 0.8495, 0.6765], ["O", 0.0001, 0.5025, 0.964], ["Sc", 0.0005, 0.8337, 0.66], ["Sc", 0.8961, 0.3744, 0.7198], ["Sc", 0.278, 0.0734, 0.7162], ["Sc", 0.1595, 0.1797, 0.9396], ["Sc", 0.5969, 0.3272, 0.8891], ["O", 0.992, 0.4922, 0.6298], ["Sc", 0.3792, 0.88, 0.7736], ["O", 0.658, 0.8287, 0.6295], ["O", 0.8327, 0.3371, 0.9035], ["O", 0.1458, 0.4836, 0.6795], ["Sc", 0.2177, 0.7263, 0.7186], ["Sc", 0.992, 0.3232, 0.6557], ["O", 0.5043, 0.9962, 0.6309], ["Mg", 0.7199, 0.4085, 0.7829], ["O", 0.3314, 0.1668, 0.6297], ["O", 0.199, 0.9021, 0.8641], ["O", 0.0029, 0.9985, 0.6295], ["O", 0.4996, 0.6635, 0.9129], ["Mg", 0.5709, 0.1702, 0.7366], ["O", 0.4097, 0.5165, 0.8428], ["O", 0.1713, 0.5353, 0.9075], ["O", 0.3474, 0.6731, 0.9643], ["Sc", 0.4988, 0.8354, 0.9366], ["O", 0.6638, 0.8266, 0.9646], ["O", 0.3032, 0.975, 0.8], ["Sc", 0.0092, 0.8346, 0.9371]]}, "definitions": "The barrier for holes is the channel's valence edge less the insulator's, and that for electrons is the insulator's conduction edge less the channel's. By our own rule, the glass's valence edge passes over one filled level for every 20 anions, which in oxides usually puts it 0.2 to 0.7 eV under the highest, and with nitrogen can put it further. Its conduction edge passes over up to as many empty levels that are spread over fewer than ten atoms.", "run_times": ["r²SCAN and HSE06 on the channel's crystal (8 atoms): 8 s on 16 vCPUs (Intel Xeon).", "melt, quench and vibrations of the glass with PET-MAD, 6 runs (108 atoms): 2,223 to 2,341 s each on 4 vCPUs (AMD EPYC).", "r²SCAN relaxation of the glass in the DFT code, 6 runs (108 atoms): 92 to 402 s each on 16 vCPUs (AMD EPYC, Intel Xeon).", "levels of the glass in the DFT code, once with HSE06 and twice with dielectric-dependent PBE0, 6 runs (108 atoms): 255 to 355 s each on 16 vCPUs (AMD EPYC).", "melt and quench of the insulator on the channel with PET-MAD, 10 runs (288 atoms): 743 to 9,118 s each on 16 vCPUs (AMD EPYC, Intel Xeon).", "r²SCAN relaxation of the stack in the DFT code, 10 runs (384 atoms): 229 to 581 s each on 16 vCPUs (AMD EPYC, Intel Xeon)."]}